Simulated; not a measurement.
{"formula": "MgTa5Ir6", "space_group": "Immm", "property": "plasma frequency and Fermi velocity", "method": {"name": "r²SCAN", "program": "The DFT code and BoltzTraP2 26.3.1", "known_error": "In our tests on 28 metals, its plasma frequencies missed the measured ones by 13% in the median and were mostly too high, most of all in the magnets Fe and FeSn, at 1.7 and 2.6 times the measured."}, "notes": ["BoltzTraP2 interpolated the bands from 188 irreducible k-points. The sums over the Fermi surface are at 300 K, without spin–orbit coupling. The plasma frequency is Drude's, unscreened. All electrons are taken to have one mean free path λ, which isn't calculated. Correlations that make electrons heavier are left out."], "structure": {"cell": {"a": 4.204, "b": 7.255, "c": 12.335}, "sites": [["Mg", "2a", 0, 0, 0], ["Ta", "2d", 0.5, 0, 0.5], ["Ta", "4i", 0, 0, 0.3559], ["Ta", "4j", 0.5, 0, 0.1809], ["Ir", "4h", 0, 0.2793, 0.5], ["Ir", "8l", 0, 0.2334, 0.1687]], "relaxed_in": "r²SCAN", "starting_structure": "a calculated one from the Alexandria database"}, "values": {"plasma_frequency_eV": 2.95, "rms_fermi_velocity_1e5_m_per_s": 4.24, "resistivity_times_mean_free_path_1e-16_ohm_m2": 26.2, "lowest_plasma_frequency_eV": 1.67, "highest_plasma_frequency_eV": 3.72, "resistivity_times_mean_free_path_along_best_axis_1e-16_ohm_m2": 17.0, "resistivity_times_mean_free_path_along_worst_axis_1e-16_ohm_m2": 103}, "ground_state": {"method": "r²SCAN", "program": "dft", "energy_above_hull_meV_per_atom": 5, "magnetic_order": "none"}, "notes_on_the_results": {"notes": ["The plasma frequency is 3.72 eV along b, 3.08 along a and 1.67 along c, with a root mean square of 2.95. On their own k-mesh, these sums have 0.29 states per eV and atom at the Fermi level.", "The resistivity times λ is 17.0 × 10⁻¹⁶ Ω m² along b, 21.6 along a and 103 along c, with a harmonic mean of 26.2."]}, "run_times": {"this_property": ["r²SCAN single point with band energies, 3 runs (12 atoms, 240 k-points): from 8 s (bands at 77 k-points) to 14 s (bands at 320 k-points) on 16 vCPUs (AMD EPYC), summing to 36 s.", "BoltzTraP2, band interpolation and Boltzmann transport, 2 runs (12 atoms): 5 s (6 bands, 77 irreducible k-points) and 8 s (7 bands, 188 irreducible k-points) on 4 vCPUs (Intel Xeon).", "Together these used 10 vCPU-minutes."]}}